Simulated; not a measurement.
{"formula": "Sr3Ca2P3", "space_group": "P6_3/mcm", "property": "magnetic ground state among collinear orders", "method": {"name": "r²SCAN+rVV10", "program": "dft", "known_error": "On insulators without a U in our tests, it told rightly whether a magnet has a net moment or is an antiferromagnet in 124 of 135, missed measured ordered moments by 0.4 μB on average, and gave an order to 9 of 22 that really have none. Its competing phases and elements may have used any of our builds. Put on one zero, their energies agreed within 0.13 meV per atom in nine of ten, but about one magnetic run in fifty ended in another state."}, "notes": ["The moments are spins alone, and a site's is that within a sphere whose radius is about 0.4 of its atom's shortest bond."], "caution": "Some of these results are doubtful; see the notes after them.", "values": {"magnetic_order": "antiferromagnetic", "kind_of_order_is_decided_in_this_method": true, "net_moment_μB_per_formula_unit": 0.0, "site_moments_μB": {"Sr": [0.05, -0.05, 0.0], "P": [0.02, -0.02, 0.0]}, "list_of_orders": [{"order": "the ground state's order (spins opposed in 2/3 of the Sr–Sr pairs at 5.64 Å and all at 6.76 Å)", "energy_meV_per_magnetic_atom": -12.7}, {"order": "spins opposed in none of the Sr–Sr pairs at 5.64 Å and all at 6.76 Å", "energy_meV_per_magnetic_atom": -7.5}, {"order": "spins opposed in 2/3 of the Sr–Sr pairs at 5.38 Å, 2/3 at 5.64 Å and none at 6.76 Å", "energy_meV_per_magnetic_atom": -6.1}, {"order": "parallel spins", "energy_meV_per_magnetic_atom": 0}]}, "structure": {"cell": {"a": 8.629, "c": 6.759}, "sites": [["Sr", "6g", 0.2573, 0, 0.25], ["Ca", "4d", "1/3", "2/3", 0], ["P", "6g", 0.607, 0, 0.25]], "relaxed_in": "r²SCAN+rVV10", "starting_structure": "a calculated one from the Alexandria database"}, "ground_state": {"method": "r²SCAN+rVV10", "program": "dft", "energy_above_hull_meV_per_atom": 31}, "notes_on_the_results": {"notes": ["By their coarse meshes of k-points, the list's energies can be several meV off.", "Spins are parallel out to 3.85 Å, and opposed in 2/3 of the Sr–Sr pairs at 5.64 Å and in all at 6.76 Å. Each spin is spread over several atoms or lies between them. The spin density's absolute value adds up to 0.88 μB per formula unit, and the moments within atomic spheres, without their signs, to 0.10. The state that counts as parallel spins has a net moment of 1.00 μB per formula unit.", "This is the lowest state found from 17 collinear starts. The list's distances and energies, per magnetic atom, are from rougher runs with fewer k-points, on the structure relaxed from parallel spins. With the full k-points, and relaxed only where that promised a gain, this state lies 12.3 meV per magnetic atom below parallel spins. Relaxing this order promised next to no gain, so its structure is the one to which the parallel start relaxed. Most of the moment lies outside the spheres of the atoms that count as magnetic, so these energies aren't couplings between those atoms' spins. The list leaves out the starts that lost their opposed spins, or that were compared only on other k-points. The atoms that count as magnetic here are half of the Sr."]}}